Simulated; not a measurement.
{"formula": "CoNi2Pt8", "space_group": "C2/m", "property": "orbital make-up of the electronic states", "method": {"name": "r²SCAN, with Löwdin's projections of the states", "program": "our DFT code", "known_error": "In our tests on 61 crystals, our DFT code and VASP agreed within 0.05 eV on a centre and 1 point on a share nine times in ten, but another choice of orbitals often changes a share by 10 to 60% of itself, and typically moves a centre by 0.1 eV, or by 0.3 for an early metal's d and 0.7 for a metal's p."}, "notes": ["Our DFT code projects the states on free atoms' orbitals, made orthogonal by Löwdin's method, and our own script averages over energy, so counts and shares are approximate.", "A shell's centre is the mean energy of the middle 80% of its filled states, over all its element's atoms, and its marks are the means around their 10% and 90% points. Its count includes its share of the bonds, so a formally empty shell has one too.", "Energies are from the Fermi level, and states are counted down to −12 eV. A shell may have gaps between its marks, so its centre is a mean and needn't be a level. Weight in a distant band can pull a mark far out, and the centre too.", "Densities of states are of both spins, and are converged to about 5%, except beside narrow peaks and in dips. Those at the Fermi level are averaged over about 0.1 eV, so beside a steep edge they take in its tail.", "The rest of the states lies in shells that aren't named, such as most elements' outer s, or in no orbital, as between the atoms. Most metals' empty p shells aren't projected on, so their neighbours' counts and shares take in part of that weight.", "These states are calculated without spin–orbit coupling, which would split Pt 5d.", "The remaining notes are on the crystal's structure and ground state.", "r²SCAN puts the magnetic metals Cr, Fe and Co too low in energy beside many of their compounds, so one that has been made can seem unstable, most of all where that element is among its competing phases.", "r²SCAN can give a metal moments that are too large, or that the real one lacks, and can choose the wrong order."], "structure": {"cell": {"a": 13.816, "b": 3.875, "c": 6.113, "beta": 106.2}, "sites": [["Co", "2a", 0, 0, 0], ["Ni", "4i", 0.2745, 0, 0.3647], ["Pt", "4i", 0.0977, 0, 0.4533], ["Pt", "4i", 0.1811, 0, 0.919], ["Pt", "4i", 0.3602, 0, 0.8076], ["Pt", "4i", 0.4539, 0, 0.2705]], "relaxed_in": "r²SCAN", "starting_structure": "a calculated one from the Alexandria database"}, "values": {"filled_shells": {"Co 3d": {"electrons_per_atom": 7.6, "centre_eV": -2.75, "lower_mark_eV": -5.2, "upper_mark_eV": -0.7}, "Ni 3d": {"electrons_per_atom": 8.7, "centre_eV": -2.15, "lower_mark_eV": -4.3, "upper_mark_eV": -0.6}, "Pt 5d": {"electrons_per_atom": 9.0, "centre_eV": -3.58, "lower_mark_eV": -6.2, "upper_mark_eV": -0.9}}, "states_at_the_fermi_level_per_eV_per_atom": 0.92, "mean_states_per_eV_per_atom_in_ranges_from_the_fermi_level": {"−1.5 to 0 eV": 1.35, "−0.3 to 0 eV": 1.02, "0 to 0.3 eV": 0.87, "0 to 1.5 eV": 0.66}, "shares_at_the_fermi_level_percent": {"Pt 5d": 63, "Ni 3d": 22, "Co 3d": 8, "the rest": 7}, "states_at_the_fermi_level_per_eV_per_atom_of_its_element": {"Co 3d": 0.8, "Ni 3d": 1.11, "Pt 5d": 0.8}}, "ground_state": {"method": "r²SCAN", "program": "our DFT code", "energy_above_hull_meV_per_atom": 26, "magnetic_order": "ferromagnetic"}, "notes_on_the_results": {"notes": ["Within 1.5 eV of the Fermi level the density of states, per eV and atom and averaged over about 0.1 eV, is highest (1.74) at −1.35 eV. Within 1.5 eV of the Fermi level it is lowest (0.30) at the upper end of that range."]}, "run_times": {"this_property": ["Our DFT code, r²SCAN single point with density of states (11 atoms, 600 k-points, 3,564-point k-mesh for the density of states, spin-polarised): 3.7 min on 16 vCPUs (AMD EPYC)."]}}